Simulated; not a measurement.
{"formula": "Ba6TeSe5", "space_group": "C2/m", "property": "lattice thermal conductivity", "of": {"temperature_K": 600}, "method": {"name": "the phonons' Boltzmann equation with three-phonon, four-phonon and isotope scattering, and wave-like tunnelling between branches, on forces from r²SCAN+rVV10", "program": "The DFT code, phono3py 4.13 and FourPhonon 1.3, with our own scripts for the force constants", "known_error": "In our test of r²SCAN near 300 K on 44 crystals that are bonded in three dimensions, it lay typically 13% above single crystals' measured values and 50% above polycrystals', and one in ten was off by a factor of 2."}, "notes": ["Te and Se are ordered here on sites with like surroundings, over which a real sample may mix them at random. The conductivity is the ordered model's. Scattering by disorder is left out, so the disordered alloy's may be several times lower, above all where it mixes unlike masses.", "The conductivity is a mean over directions, for the perfect lattice as it is at 0 K, whether or not that survives to this temperature.", "The force constants were fitted to the forces in 118 randomly displaced supercells, with Born charges found by perturbation theory with r²SCAN.", "The strongest bonds set the cubic forces' share, which says little of a loosely held atom.", "The carriers' medians are weighted by the heat that each mode carries, and that of the free path needn't be the product of the other two. These medians follow whichever modes still carry the heat, so more scattering can raise them.", "Branches are counted from the lowest at each wavevector.", "The phonons' mesh has 810 wavevectors, and a listed mode's share of the heat is that of all its equivalent wavevectors together. The modes nearest Γ also stand for the longer waves that the mesh misses, so their shares, and those of the lowest frequencies, depend on the mesh. The four-phonon rates are sampled at random, so the lifetime and share of a mode that is scattered mostly that way can be far off.", "Tunnelling between branches is in the conductivity, and is left out of the shares of the heat and of the medians.", "This cell is nearly made up of copies of a smaller one, whose branches it folds together, so tunnelling's share isn't settled. In our test, on structures that a learned potential relaxed and with its forces, practically pure MgO, Si and AlN in cells of 16 to 64 atoms got 11 to 25% less conductivity than in their own cells, and up to 22% of it counted as tunnelling, against under 1%.", "An element's sites are numbered in the order in which the structure lists them.", "Wavevectors q are in the reciprocal axes of the conventional cell. After ≡ comes the shortest equivalent one.", "The values leave out spin–orbit coupling.", "The remaining notes are on the crystal's structure and ground state.", "The gap in r²SCAN+rVV10 is typically 20 to 30% too narrow, by our tests.", "With spin–orbit coupling a gap in r²SCAN+rVV10 is usually too narrow, so it needn't be nearer the real one than the gap without."], "values": {"conductivity_W_per_m_K": 2.3, "conductivity_by_axis_W_per_m_K": {"a": 2.3, "b": 2.2, "c": 2.4}, "principal_conductivities_W_per_m_K": [2.2, 2.2, 2.4], "isotopically_pure_conductivity_W_per_m_K": 2.3, "conductivity_in_100_nm_grains_W_per_m_K": 1.8, "conductivity_by_axis_within_one_100_nm_grain_W_per_m_K": {"a": 1.8, "b": 1.7, "c": 1.8}, "frequency_below_which_heat_is_carried_in_100_nm_grains_cm-1": {"50%": 50, "90%": 88}, "percent_of_heat_by_the_lowest_three_branches_in_100_nm_grains": 56, "lattice_thermal_diffusivity_mm2_per_s": 2.0, "isochoric_heat_capacity_MJ_per_m3_K": 1.11, "heat_carriers": {"median_free_path_nm": 16, "median_speed_km_per_s": 1.7, "median_lifetime_ps": 8.4, "percent_of_heat_capacity_that_carries_half_the_heat": 3.1}, "frequency_below_which_heat_is_carried_cm-1": {"50%": 42, "90%": 85}, "percent_of_heat_by_frequency_cm-1": {"0 to 10": 5, "10 to 20": 16, "20 to 30": 13, "30 to 40": 14, "40 to 50": 13, "50 to 60": 13, "60 to 70": 9, "70 to 80": 5, "80 to 90": 6, "90 to 100": 3, "over 100": 4}, "percent_of_heat_by_branch": {"1": 31, "2": 18, "3": 16, "4": 4, "5": 4, "6": 4, "7 to 36": 24}, "modes_that_carry_the_most_heat": [{"branch": 3, "at": "q = (0, 0, 1/9)", "equivalent_wavevectors": 2, "frequency_cm-1": 17, "speed_km_per_s": 3.4, "lifetime_ps": 75, "percent_of_heat": 1.8}, {"branch": 2, "at": "q = (1/9, 0, −1/9)", "equivalent_wavevectors": 2, "frequency_cm-1": 10, "speed_km_per_s": 1.7, "lifetime_ps": 290, "percent_of_heat": 1.8}, {"branch": 1, "at": "q = (0, 1/5, 0)", "equivalent_wavevectors": 2, "frequency_cm-1": 8, "speed_km_per_s": 1.7, "lifetime_ps": 260, "percent_of_heat": 1.6}, {"branch": 3, "at": "q = (1/9, 0, 0)", "equivalent_wavevectors": 2, "frequency_cm-1": 16, "speed_km_per_s": 3.4, "lifetime_ps": 70, "percent_of_heat": 1.6}, {"branch": 1, "at": "q = (0, 1/5, 1/9)", "equivalent_wavevectors": 4, "frequency_cm-1": 12, "speed_km_per_s": 1.8, "lifetime_ps": 120, "percent_of_heat": 1.5}, {"branch": 1, "at": "q = (1/9, 0, −1/9)", "equivalent_wavevectors": 2, "frequency_cm-1": 9, "speed_km_per_s": 1.7, "lifetime_ps": 240, "percent_of_heat": 1.4}, {"branch": 1, "at": "q = (1/9, 1/5, 0)", "equivalent_wavevectors": 4, "frequency_cm-1": 12, "speed_km_per_s": 1.8, "lifetime_ps": 120, "percent_of_heat": 1.4}, {"branch": 1, "at": "q = (1/9, 1/5, 1/9)", "equivalent_wavevectors": 4, "frequency_cm-1": 16, "speed_km_per_s": 1.6, "lifetime_ps": 120, "percent_of_heat": 1.0}], "heat_capacity_weighted_anharmonic_linewidth_percent_of_frequency": 2.9, "that_linewidth_without_four_phonon_scattering_percent": 1.2, "cubic_forces_at_classical_thermal_displacements_percent_of_harmonic": 28, "four_phonon_percent_of_heat_carrying_phonons_scattering": 19, "tunnelling_percent_of_conductivity": null}, "structure": {"cell": {"a": 8.182, "b": 14.168, "c": 8.178, "beta": 109.5}, "sites": [["Ba", "4i", 0.2577, 0, 0.7442], ["Ba", "8j", 0.2435, 0.3284, 0.7458], ["Te", "2a", 0, 0, 0], ["Se", "2d", 0, 0.5, 0.5], ["Se", "4g", 0, 0.3331, 0], ["Se", "4h", 0, 0.1647, 0.5]], "relaxed_in": "r²SCAN+rVV10", "starting_structure": "a calculated one from the Alexandria database"}, "ground_state": {"method": "r²SCAN+rVV10", "program": "dft", "energy_above_hull_meV_per_atom": 11, "magnetic_order": "none"}, "notes_on_the_results": {"notes": ["The direction of the lowest principal value lies along b.", "The conductivity would be 32% higher without four-phonon scattering, and 1% lower in the relaxation-time approximation.", "Our own correction for the longest sound waves, which phono3py's mesh samples poorly, gives 7% of the conductivity.", "The grains' walls are taken to scatter every phonon. The conductivity in grains includes 0.25 W/(m K) of tunnelling, which was calculated again with the walls' scattering added to the modes' widths. The values by axis within one grain include tunnelling.", "Tunnelling isn't calculated again for the mean values without four-phonon scattering and with one isotope of each element, but is held at 0.25 W/(m K).", "By the fitted force constants, the lowest optical mode at Γ is 65 cm⁻¹, with 68% of its kinetic energy on Ba (39% on Ba1 and 29% on Ba2) and 28% on Te; and the lowest mode of the waves that double the cell, at the zone-boundary point q = (1, 0, 0) ≡ (0, 1, 0), is 39 cm⁻¹, with 57% of its kinetic energy on Ba (41% on Ba1 and 16% on Ba2), 22% on Te and 21% on Se (11% on Se1). Under 40 cm⁻¹ the fit can be off by tens of cm⁻¹, and can hide a weak instability. A mode can be low because its atoms are heavy, so these shares needn't show which atom is held most loosely.", "A separate calculation of its harmonic spectrum, by frozen waves, found no imaginary mode at its own wavevectors."]}, "run_times": {"this_property": ["Drawing of randomly displaced supercells: 1 s on 4 vCPUs (AMD EPYC).", "r²SCAN+rVV10 single point, 122 runs: from 8 s (48 atoms, 4 k-points) to 46 s (60 atoms, 12 k-points) on 16 vCPUs, summing to 32 min.", "r²SCAN DFPT permittivity and Born charges with their ground state (12 atoms, 36 k-points, further k-points of its own for the field's response): 31 s on 16 vCPUs (AMD EPYC).", "phono3py and FourPhonon, phonon Boltzmann transport with three-phonon scattering and randomly sampled four-phonon processes, after a fit of force constants to given forces (12 atoms, 810 three-phonon q-points): 5.9 min on 16 vCPUs (Intel Xeon).", "Together these used 10 vCPU-hours."]}}